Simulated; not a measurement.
{"formula": "TiVN2", "space_group": "P4/mmm", "property": "phonon spectrum", "method": {"name": "harmonic phonons by finite displacements in r²SCAN", "program": "Our DFT code for the forces and phonopy 4.13 for the dynamical matrices, with our own scripts for the force constants, their interpolation and the sums", "known_error": "In our tests of r²SCAN, 11 of 136 crystals with a measured structure had an imaginary mode, and in 7 crystals whose lowest mode was at 20i to 73i cm⁻¹, VASP's lay within 9 cm⁻¹ of it. Those tests had phonopy's usual interpolation, and not this one, which hasn't been tested against measurement. It's least sure for the softest sound waves, which it can make too stiff or too soft, above all in layers, chains or molecules."}, "notes": ["Its magnetic state has less symmetry than its space group, as has any distortion that comes with it, which can split modes, and where it makes two kinds of one named point, the softer is listed.", "The electrons are smeared by 0.15 eV, which weakens any anomaly that comes from the Fermi surface.", "The zone's boundary is listed only where a wave doubles the cell.", "r²SCAN can invent an imaginary mode in a magnetic metal: in our test it gave a stable ferromagnet (hcp Co) a large one, in two programs.", "The k-points can move a metal's low modes far: in our tests a denser mesh raised one by half in one metal, and made a large imaginary one real in another.", "The spectrum is that of this magnetic state, and weak moments that the real metal lacks could hide an instability.", "Wavevectors q are in the reciprocal axes of the conventional cell.", "The remaining notes are on the crystal's structure and ground state.", "r²SCAN can give a metal moments that are too large, or that the real one lacks, and can choose the wrong order."], "caution": "Some of these results are doubtful; see the notes after them.", "values": {"has_imaginary_modes": null, "highest_frequency_cm-1": 638, "optical_frequencies_at_gamma_cm-1": [199, 210, 242, 472, 476, 512, 514, 539, 587], "frequencies_at_zone_boundary_cm-1": {"R": [158, 179, 184, 196, 291, 320, 537, 541, 542, 544, 613, 638], "Z": [163, 171, 196, 199, 251, 257, 482, 484, 513, 514, 590, 615], "X": [170, 204, 209, 237, 277, 314, 440, 550, 554, 570, 602, 605], "M": [177, 199, 205, 210, 275, 290, 489, 530, 534, 566, 573, 574], "A": [213, 226, 257, 281, 284, 299, 537, 539, 544, 552, 590, 610]}, "dispersion_cm-1": {"(ζ, 0, 0)": {"ζ = 0": [0, 0, 0, 199, 210, 242, 472, 476, 512, 514, 539, 587], "ζ = 1/8*": [87, 91, 99, 211, 213, 243, 476, 493, 524, 527, 549, 583], "ζ = 1/4*": [144, 157, 158, 209, 247, 275, 473, 519, 548, 558, 571, 575], "ζ = 3/8*": [172, 195, 203, 249, 257, 316, 452, 537, 564, 569, 585, 589], "ζ = 1/2": [179, 200, 206, 264, 294, 326, 438, 544, 558, 576, 588, 603]}, "(ζ, ζ, 0)": {"ζ = 0": [0, 0, 0, 199, 210, 242, 472, 476, 512, 514, 539, 587], "ζ = 1/8*": [75, 121, 169, 210, 231, 242, 475, 496, 528, 536, 561, 579], "ζ = 1/4": [101, 177, 213, 245, 248, 256, 460, 494, 537, 566, 567, 594], "ζ = 3/8*": [164, 195, 202, 225, 268, 281, 483, 522, 560, 564, 567, 586], "ζ = 1/2": [177, 199, 205, 210, 275, 290, 489, 530, 534, 566, 573, 574]}, "(0, 0, ζ)": {"ζ = 0": [0, 0, 0, 199, 210, 242, 472, 476, 512, 514, 539, 587], "ζ = 1/8*": [66, 68, 99, 199, 210, 244, 480, 494, 512, 516, 537, 592], "ζ = 1/4*": [120, 123, 178, 197, 207, 250, 485, 504, 519, 531, 539, 604], "ζ = 3/8*": [153, 159, 195, 202, 229, 257, 484, 491, 516, 520, 576, 612], "ζ = 1/2": [163, 171, 196, 199, 251, 257, 482, 484, 513, 514, 590, 615]}}, "density_of_states": {"bin_width_cm-1": 40, "percent_of_modes": [0, 1, 2, 3, 13, 13, 10, 8, 0, 0, 0, 1, 7, 21, 14, 7], "percent_imaginary": 0.2}, "mean_frequency_cm-1": null, "zero_point_energy_meV_per_atom": null, "vibrational_entropy_J_per_K_mol_atoms": null, "isochoric_heat_capacity_J_per_K_mol_atoms": null}, "structure": {"cell": {"a": 2.975, "c": 4.195}, "sites": [["Ti", "1a", 0, 0, 0], ["V", "1d", 0.5, 0.5, 0.5], ["N", "1b", 0, 0, 0.5], ["N", "1c", 0.5, 0.5, 0]], "relaxed_in": "r²SCAN", "starting_structure": "an ordered model of a disordered alloy, made by putting other elements into a structure from the Materials Project or the Crystallography Open Database and relaxing it with the learned potential PET-OMat"}, "ground_state": {"method": "r²SCAN", "program": "our DFT code", "energy_above_hull_meV_per_atom": 25, "magnetic_order": "antiferromagnetic"}, "notes_on_the_results": {"notes": ["The force constants are from frozen waves at 14 distinct wavevectors, on a superlattice that is at least 11 Å across. One more wave was calculated, where the interpolation was imaginary. One further wave was calculated apart, and the interpolation doesn't use it.", "For the interpolation, each force constant is shared among its pair's periodic images, with weights that fall as the seventh power of their distance, and the shares are then adjusted to meet Born and Huang's conditions of rotational invariance and zero stress. That leaves the modes at the superlattice's own wavevectors as they were calculated.", "Calculated apart, the lowest mode is 18i cm⁻¹ at q = (1/4, 0, 1/2), where the interpolation gives 36i, and 20i cm⁻¹ at q = (1/4, 1/8, 3/8), where the interpolation gives 22i.", "It isn't settled whether any mode is imaginary. The lowest calculated mode is 20i cm⁻¹ at q = (1/4, 1/8, 3/8). That mode's stiffness is within the calculation's noise of zero. It has 58% of its kinetic energy on V and 34% on Ti. V moves furthest.", "The sums over the modes don't count as values, since they need every mode to be real, which is in doubt. With every imaginary mode, which is 0.2% of all, taken as a real one of the same size, the sums over the zone give a mean frequency of 385 cm⁻¹, a zero-point energy of 71.6 meV per atom, and at 298 K an entropy of 16.5 and a heat capacity of 18.4 J/(K·mol of atoms). The lowest gap in the spectrum runs from 326 to 438 cm⁻¹.", "The forces are those of its calculated antiferromagnetic order at 0 K.", "The dispersion's lines are in the reciprocal axes of the conventional cell, and run from Γ up to the wave that doubles the primitive cell. A point with * is interpolated, which is least sure for the lowest branches, and can make a real mode imaginary, or an imaginary one real. The moments make some equivalent directions unlike. Each line is only one of those, and its indices don't say which. Here the interpolation may well make the lowest modes too soft.", "The remaining notes are on the crystal's structure and ground state.", "In its magnetic order, a distortion strains the crystal by up to 0.3%, which is averaged out in the structure that is given."]}, "run_times": {"this_property": ["Our DFT code, r²SCAN single point, 60 runs (spin-polarised): from 19 s (8 atoms, 2,000 k-points) to 7.6 min (32 atoms, 576 k-points) on 16 vCPUs (AMD EPYC), summing to 3.4 h.", "Our DFT code, r²SCAN single point, 6 runs (32 atoms, 1,144 k-points, spin-polarised): 5.7 to 6.9 min each on 32 vCPUs (AMD EPYC), summing to 38 min.", "phonopy, phonon spectrum and thermal properties from given force constants (4 atoms): 1 s on 4 vCPUs (AMD EPYC).", "phonopy, phonon spectrum and thermal properties from given force constants (4 atoms): 1 s on 1 vCPU (Intel Xeon).", "phonopy, phonon density of states from given force constants (4 atoms): 1 s on 1 vCPU (Intel Xeon).", "phonopy, phonon dispersion from given force constants (4 atoms): 1 s on 1 vCPU (Intel Xeon).", "Together these used 75 vCPU-hours."]}}